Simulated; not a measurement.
{"material": "Mo₂N on CdSe(0001)", "family": "metallic compounds on III–V and II–VI semiconductors", "design": {"semiconductor": "CdSe", "face": "(0001)", "contact": "Mo2N"}, "name": "Mo₂N on CdSe(0001)", "semiconductor": "CdSe", "semiconductor_face": "(0001)", "contact": "Mo2N", "contact_structure": "relaxed from COD 1541975", "contact_space_group": "I4_1/amd", "spin": "none, so any magnetic order is left out", "terminating_element": null, "segregated_element": null, "method": "Periodic cells of alternating semiconductor and contact, each with two interfaces and its own orientation of the contact, which takes the strain. The learned potential PET-MAD chose each cell's endings and arrangement. Our DFT code then relaxed all but the semiconductor's middle in r²SCAN (PAW, 480 eV). A barrier joins r²SCAN's Fermi level to the bulk's HSE06 band edges through the electrostatic potential in that middle, with spin–orbit coupling in the valence edge. It is the named face's, and the interface energy is the mean of that face's and the opposite one's. The interface energy is against the bulk semiconductor and the strained contact, whose strain energy is the learned potential's, at the chemical potentials given, which are in the middle of any range that is left free, and against the pure element for any added atoms. That with no reservoir has each cell at the potentials that favour it least, of those that the two crystals allow. A relaxation has settled once its forces are under 0.12 eV/Å and the next step promises under 0.03 eV, or once they are under 0.35 eV/Å and two steps have gained under 0.03 eV.", "check_against_measurements": {"summary": "This method failed its comparison with measurements on such contacts. Against 47 published barriers of cleanly laid contacts on III–V crystals, nearly all pure metals and two on an antimony-covered face, it was 0.30 eV off (root mean square), and 0.19 eV too low on average. The difference between two contacts on one crystal was 0.22 eV off, which is worse than the 0.17 eV of predicting none, though the difference between two semiconductors under one metal did beat that. These compounds, the ordered alloys and interface energies are unchecked. So these values are this method's, and aren't known to be a real contact's.", "properties": {}}, "notes": ["on this polar face the barrier is rough, as the potential's slope in the semiconductor's middle is followed in a straight line to the face", "every interface is clean and at 0 K; the search lets the outer 3 to 4 Å of each crystal mix, which for a reactive metal can take up most or all of the contact, as that may be only 11 Å thick", "the search is short and can miss the lowest arrangement, and the barriers have no image lowering or band bending", "the k-mesh is shifted to leave out the zone's centre, so states at a band's very edge aren't sampled; a negative barrier means that the Fermi level lies in the band, and its size is rough", "VASP supplied the band edges' small steps from the k-mesh to the true extrema, and the spin–orbit shift", "the search could add or remove outer atoms, so the element that meets the contact needn't be the one that usually ends this face", "the comparison with measurements above has no II–VI crystal; in a separate one, electron barriers on ZnS, ZnTe and CdTe were nearly 0.4 eV too low"], "caution": "Some of these results are doubtful; see the notes after them.", "electron_barrier_eV": -0.46, "hole_barrier_eV": 1.88, "hse06_band_gap_eV": 1.41, "interface_energy_J_per_m2": 1.16, "interface_energy_with_no_reservoir_J_per_m2": 1.68, "values_are": "means over the cells", "cells_without_a_result": 0, "barrier_standard_error_eV": 0.24, "barrier_standard_error_is": "from these cells' scatter", "chemical_potentials_against_the_elements_eV": {"Cd": -0.76, "Se": -0.76, "Mo": -0.24, "N": -0.48}, "cells": [{"contact_face": "(100)", "contact_strains_percent": [2.1, -5.0], "area_angstrom2": 65.4, "formula": "Cd28Mo53N29Se32", "electron_barrier_eV": -0.22, "hole_barrier_eV": 1.64, "interface_energy_J_per_m2": 0.86, "rough_electron_barrier_at_the_opposite_face_eV": -0.35, "k_mesh": [4, 4, 1], "largest_force_eV_per_angstrom": 0.117, "relaxation_settled": true, "thickest_mixed_layer_angstrom": 0.0, "contact_atoms": 82, "contact_atoms_over_3.6_angstrom_from_the_semiconductors": 60, "structure_from_the_learned_potential": {"lattice_angstrom": [[8.692, 0.0, 0.0], [-4.346, 7.528, 0.0], [-4.359, 3.728, 41.963]], "species": ["N", "Mo", "Mo", "N", "N", "Mo", "N", "Mo", "Mo", "Mo", "Mo", "Mo", "Mo", "Mo", "Mo", "Mo", "Mo", "Mo", "Mo", "N", "N", "N", "N", "N", "Se", "Se", "Se", "Se", "Cd", "Cd", "Cd", "Cd", "Se", "Se", "Se", "Se", "Cd", "Cd", "Cd", "Cd", "Se", "Se", "Se", "Se", "Cd", "Cd", "Cd", "Cd", "Se", "Se", "Se", "Se", "Cd", "Cd", "Cd", "Cd", "Se", "Se", "Se", "Se", "Cd", "Cd", "Cd", "Cd", "Se", "Se", "Se", "Se", "Cd", "Cd", "Cd", "Cd", "Se", "Se", "Se", "Se", "Cd", "Cd", "Cd", "Cd", "Se", "Se", "Se", "Se", "Mo", "Mo", "N", "N", "N", "N", "Mo", "Mo", "Mo", "Mo", "N", "N", "Mo", "Mo", "Mo", "Mo", "Mo", "Mo", "Mo", "Mo", "N", "N", "N", "N", "Mo", "Mo", "N", "N", "Mo", "Mo", "Mo", "Mo", "Mo", "Mo", "N", "N", "Mo", "Mo", "N", "N", "Mo", "Mo", "Mo", "Mo", "Mo", "Mo", "N", "N", "Mo", "Mo", "N", "N", "Mo", "Mo", "Mo", "Mo", "Mo", "Mo"], "cartesian_positions_angstrom": [[0.021, 6.483, -17.608], [2.194, 6.712, -17.571], [-2.162, 6.725, -17.553], [2.153, 4.664, -17.485], [-2.194, 4.673, -17.517], [4.342, 4.406, -17.43], [4.368, 6.448, -17.38], [-0.0, 4.465, -17.416], [4.356, 0.956, -17.347], [6.536, 2.614, -17.334], [-0.008, 0.954, -17.345], [2.168, 2.606, -17.327], [-1.937, 4.649, -15.488], [2.103, 4.652, -15.461], [6.45, 0.66, -15.37], [2.385, 0.652, -15.341], [4.335, 2.731, -15.309], [-0.063, 2.631, -15.286], [4.351, 6.087, -15.291], [4.384, 0.6, -15.263], [0.069, 4.728, -15.309], [-0.017, 0.572, -15.239], [2.136, 2.65, -15.171], [6.453, 2.708, -15.145], [-2.296, 6.224, -13.283], [2.296, 6.25, -13.241], [4.316, 2.618, -12.649], [-0.02, 2.58, -12.621], [0.014, 7.525, -12.167], [8.694, 0.018, -11.949], [6.491, 3.786, -11.782], [2.152, 3.816, -11.785], [0.001, 7.501, -9.472], [4.351, 7.499, -9.341], [-2.184, 3.799, -9.186], [2.175, 3.8, -9.189], [2.141, 6.327, -8.382], [4.341, 2.447, -8.402], [-2.134, 6.326, -8.381], [-0.002, 2.49, -8.4], [2.173, 6.273, -5.757], [4.346, 2.509, -5.757], [-2.173, 6.273, -5.757], [0.0, 2.509, -5.757], [0.0, 0.0, -4.877], [6.519, 3.764, -4.877], [0.0, 7.528, -4.877], [2.173, 3.764, -4.877], [0.0, 0.0, -2.212], [6.519, 3.764, -2.212], [0.0, 7.528, -2.212], [2.173, 3.764, -2.212], [2.173, 6.273, -1.332], [4.346, 2.509, -1.332], [-2.173, 6.273, -1.332], [0.0, 2.509, -1.332], [2.173, 6.273, 1.332], [4.346, 2.509, 1.332], [-2.173, 6.273, 1.332], [0.0, 2.509, 1.332], [0.0, 0.0, 2.212], [6.519, 3.764, 2.212], [0.0, 7.528, 2.212], [2.173, 3.764, 2.212], [0.0, 0.0, 4.877], [6.519, 3.764, 4.877], [0.0, 7.528, 4.877], [2.173, 3.764, 4.877], [2.173, 6.273, 5.757], [4.346, 2.509, 5.757], [-2.173, 6.273, 5.757], [0.0, 2.509, 5.757], [2.169, 6.219, 8.477], [4.275, 2.507, 8.424], [-2.128, 6.276, 8.522], [0.011, 2.529, 8.384], [6.48, 3.709, 9.101], [8.683, 0.016, 9.124], [2.128, 3.754, 9.418], [4.423, 0.02, 9.376], [6.735, 3.059, 11.838], [-0.234, 0.486, 11.853], [2.058, 2.917, 11.928], [4.448, 0.633, 11.957], [-0.011, 2.623, 13.446], [6.516, 0.932, 13.459], [4.399, 4.51, 13.724], [0.004, 4.626, 13.76], [-2.236, 6.565, 13.736], [2.165, 6.452, 13.784], [2.431, 4.525, 13.729], [-0.262, 6.55, 13.744], [-2.246, 4.483, 13.835], [4.413, 6.592, 13.848], [0.028, 2.684, 15.542], [6.479, 0.869, 15.57], [-0.036, 4.704, 15.87], [2.205, 6.37, 15.872], [-2.194, 6.417, 15.868], [4.363, 4.671, 15.87], [2.186, 2.915, 15.862], [4.33, 0.639, 15.88], [6.533, 2.867, 15.866], [-0.018, 0.694, 15.873], [2.163, 0.894, 15.868], [4.35, 2.664, 15.885], [4.348, 4.619, 18.054], [0.004, 4.632, 18.103], [6.522, 0.947, 17.952], [2.178, 0.967, 17.972], [-2.187, 6.465, 18.082], [2.157, 6.452, 18.133], [-2.155, 4.434, 18.012], [2.161, 4.421, 17.96], [4.346, 2.586, 17.985], [-0.006, 2.606, 17.943], [0.011, 6.663, 17.973], [4.324, 6.652, 18.02], [2.153, 0.844, 20.176], [6.507, 0.852, 20.055], [-0.006, 4.725, 20.24], [4.353, 4.739, 20.196], [4.349, 2.708, 20.22], [-0.002, 2.696, 20.004], [4.335, 0.677, 20.195], [-0.006, 0.667, 20.217], [-2.182, 6.345, 20.216], [2.176, 6.354, 20.252], [6.525, 2.887, 20.174], [2.175, 2.876, 20.162], [4.35, 4.577, 22.381], [0.002, 4.604, 22.423], [6.535, 0.926, 22.276], [2.179, 0.947, 22.294], [-2.197, 6.453, 22.438], [2.148, 6.443, 22.48], [-2.178, 4.431, 22.303], [2.191, 4.425, 22.307], [4.349, 2.543, 22.338], [-0.002, 2.582, 22.313], [-0.008, 6.622, 22.32], [4.338, 6.607, 22.349]]}, "structure_relaxed_in_r2scan": {"lattice_angstrom": [[8.692, 0.0, 0.0], [-4.346, 7.528, 0.0], [-4.357, 3.857, 42.0]], "species": ["N", "Mo", "Mo", "N", "N", "Mo", "N", "Mo", "Mo", "Mo", "Mo", "Mo", "Mo", "Mo", "Mo", "Mo", "Mo", "Mo", "Mo", "N", "N", "N", "N", "N", "Se", "Se", "Se", "Se", "Cd", "Cd", "Cd", "Cd", "Se", "Se", "Se", "Se", "Cd", "Cd", "Cd", "Cd", "Se", "Se", "Se", "Se", "Cd", "Cd", "Cd", "Cd", "Se", "Se", "Se", "Se", "Cd", "Cd", "Cd", "Cd", "Se", "Se", "Se", "Se", "Cd", "Cd", "Cd", "Cd", "Se", "Se", "Se", "Se", "Cd", "Cd", "Cd", "Cd", "Se", "Se", "Se", "Se", "Cd", "Cd", "Cd", "Cd", "Se", "Se", "Se", "Se", "Mo", "Mo", "N", "N", "N", "N", "Mo", "Mo", "Mo", "Mo", "N", "N", "Mo", "Mo", "Mo", "Mo", "Mo", "Mo", "Mo", "Mo", "N", "N", "N", "N", "Mo", "Mo", "N", "N", "Mo", "Mo", "Mo", "Mo", "Mo", "Mo", "N", "N", "Mo", "Mo", "N", "N", "Mo", "Mo", "Mo", "Mo", "Mo", "Mo", "N", "N", "Mo", "Mo", "N", "N", "Mo", "Mo", "Mo", "Mo", "Mo", "Mo"], "cartesian_positions_angstrom": [[0.009, 6.405, -17.589], [2.178, 6.562, -17.549], [-2.176, 6.547, -17.555], [2.187, 4.517, -17.42], [-2.176, 4.507, -17.421], [4.354, 4.277, -17.443], [4.357, 6.339, -17.369], [-0.0, 4.413, -17.358], [4.34, 0.859, -17.394], [6.57, 2.468, -17.414], [0.005, 0.862, -17.375], [2.13, 2.479, -17.43], [-1.909, 4.567, -15.408], [1.999, 4.595, -15.408], [6.328, 0.606, -15.376], [2.371, 0.619, -15.387], [4.349, 2.643, -15.341], [0.016, 2.594, -15.305], [4.332, 6.1, -15.322], [4.352, 0.486, -15.255], [0.038, 4.772, -15.184], [0.028, 0.566, -15.273], [2.201, 2.609, -15.172], [6.479, 2.607, -15.161], [-2.329, 6.197, -13.276], [2.311, 6.221, -13.25], [4.34, 2.571, -12.67], [0.006, 2.542, -12.621], [-0.011, 7.465, -12.286], [8.691, -0.01, -11.939], [6.507, 3.765, -11.826], [2.185, 3.779, -11.814], [-0.006, 7.504, -9.494], [4.346, 7.495, -9.303], [-2.185, 3.791, -9.199], [2.177, 3.796, -9.192], [2.11, 6.332, -8.402], [4.341, 2.436, -8.432], [-2.12, 6.324, -8.4], [-0.006, 2.494, -8.423], [2.173, 6.273, -5.757], [4.346, 2.509, -5.757], [-2.173, 6.273, -5.757], [0.0, 2.509, -5.757], [0.0, 0.0, -4.877], [6.519, 3.764, -4.877], [0.0, 7.528, -4.877], [2.173, 3.764, -4.877], [0.0, 0.0, -2.212], [6.519, 3.764, -2.212], [0.0, 7.528, -2.212], [2.173, 3.764, -2.212], [2.173, 6.273, -1.332], [4.346, 2.509, -1.332], [-2.173, 6.273, -1.332], [0.0, 2.509, -1.332], [2.173, 6.273, 1.332], [4.346, 2.509, 1.332], [-2.173, 6.273, 1.332], [0.0, 2.509, 1.332], [0.0, 0.0, 2.212], [6.519, 3.764, 2.212], [0.0, 7.528, 2.212], [2.173, 3.764, 2.212], [0.0, 0.0, 4.877], [6.519, 3.764, 4.877], [0.0, 7.528, 4.877], [2.173, 3.764, 4.877], [2.173, 6.273, 5.757], [4.346, 2.509, 5.757], [-2.173, 6.273, 5.757], [0.0, 2.509, 5.757], [2.225, 6.279, 8.438], [4.266, 2.493, 8.399], [-2.149, 6.239, 8.484], [0.006, 2.559, 8.368], [6.462, 3.676, 9.216], [8.741, 0.07, 9.227], [2.138, 3.811, 9.367], [4.4, -0.025, 9.32], [6.707, 3.065, 11.88], [-0.213, 0.5, 11.893], [2.013, 3.001, 11.879], [4.506, 0.543, 11.901], [-0.008, 2.676, 13.544], [6.508, 0.894, 13.563], [4.41, 4.514, 13.758], [-0.067, 4.668, 13.811], [-2.249, 6.596, 13.788], [2.227, 6.43, 13.84], [2.477, 4.504, 13.752], [-0.313, 6.59, 13.779], [-2.262, 4.478, 13.899], [4.422, 6.625, 13.917], [0.018, 2.711, 15.654], [6.489, 0.862, 15.707], [-0.044, 4.739, 15.893], [2.202, 6.356, 15.897], [-2.206, 6.435, 15.937], [4.353, 4.67, 15.931], [2.164, 2.926, 15.798], [4.337, 0.649, 15.834], [6.494, 2.872, 15.878], [0.011, 0.714, 15.891], [2.172, 0.918, 15.908], [4.343, 2.658, 15.924], [4.376, 4.6, 18.083], [0.036, 4.614, 18.114], [6.519, 0.956, 17.998], [2.133, 0.987, 18.009], [-2.209, 6.49, 18.127], [2.132, 6.456, 18.145], [-2.157, 4.46, 18.032], [2.185, 4.423, 17.974], [4.388, 2.573, 18.036], [-0.017, 2.585, 18.025], [-0.023, 6.652, 18.012], [4.321, 6.63, 18.052], [2.219, 0.833, 20.249], [6.561, 0.827, 20.177], [-0.03, 4.76, 20.232], [4.334, 4.754, 20.242], [4.298, 2.724, 20.27], [-0.048, 2.727, 20.092], [4.361, 0.688, 20.236], [0.01, 0.694, 20.231], [-2.164, 6.33, 20.227], [2.186, 6.323, 20.223], [6.509, 2.868, 20.146], [2.152, 2.868, 20.186], [4.364, 4.59, 22.372], [0.021, 4.6, 22.414], [6.51, 0.967, 22.312], [2.178, 0.969, 22.326], [-2.227, 6.458, 22.456], [2.131, 6.469, 22.47], [-2.17, 4.427, 22.332], [2.192, 4.447, 22.328], [4.335, 2.549, 22.379], [0.026, 2.559, 22.372], [-0.003, 6.628, 22.408], [4.321, 6.634, 22.441]]}}, {"contact_face": "(112)", "contact_strains_percent": [0.1, -4.5], "area_angstrom2": 114.5, "formula": "Cd48Mo80N39Se57", "electron_barrier_eV": -0.71, "hole_barrier_eV": 2.12, "interface_energy_J_per_m2": 1.46, "rough_electron_barrier_at_the_opposite_face_eV": 0.36, "k_mesh": [4, 4, 1], "largest_force_eV_per_angstrom": 0.119, "relaxation_settled": true, "thickest_mixed_layer_angstrom": 0.0, "contact_atoms": 119, "contact_atoms_over_3.6_angstrom_from_the_semiconductors": 76, "structure_from_the_learned_potential": {"lattice_angstrom": [[-2.173, 11.292, 0.0], [-8.692, -7.528, 0.0], [-3.555, 2.268, 38.581]], "species": ["N", "N", "N", "N", "N", "N", "N", "N", "Mo", "Mo", "Mo", "Mo", "Mo", "Mo", "Mo", "Mo", "Mo", "Mo", "Mo", "Mo", "Mo", "Mo", "Mo", "Mo", "N", "N", "N", "N", "N", "N", "N", "Se", "Se", "Se", "Se", "Se", "Se", "Se", "Cd", "Cd", "Cd", "Cd", "Cd", "Cd", "Se", "Se", "Se", "Se", "Se", "Se", "Se", "Cd", "Cd", "Cd", "Cd", "Cd", "Cd", "Cd", "Se", "Se", "Se", "Se", "Se", "Se", "Se", "Cd", "Cd", "Cd", "Cd", "Cd", "Cd", "Cd", "Se", "Se", "Se", "Se", "Se", "Se", "Se", "Cd", "Cd", "Cd", "Cd", "Cd", "Cd", "Cd", "Se", "Se", "Se", "Se", "Se", "Se", "Se", "Cd", "Cd", "Cd", "Cd", "Cd", "Cd", "Cd", "Se", "Se", "Se", "Se", "Se", "Se", "Se", "Cd", "Cd", "Cd", "Cd", "Cd", "Cd", "Cd", "Se", "Se", "Se", "Se", "Se", "Se", "Se", "Cd", "Cd", "Cd", "Cd", "Cd", "Cd", "Cd", "Se", "Se", "Se", "Se", "Se", "Se", "Se", "Se", "Mo", "Mo", "Mo", "Mo", "Mo", "Mo", "Mo", "Mo", "Mo", "Mo", "Mo", "Mo", "Mo", "Mo", "Mo", "Mo", "N", "N", "N", "N", "N", "N", "N", "N", "Mo", "Mo", "Mo", "Mo", "Mo", "Mo", "Mo", "Mo", "Mo", "Mo", "Mo", "Mo", "Mo", "Mo", "Mo", "Mo", "N", "N", "N", "N", "N", "N", "N", "N", "Mo", "Mo", "Mo", "Mo", "Mo", "Mo", "Mo", "Mo", "Mo", "Mo", "Mo", "Mo", "Mo", "Mo", "Mo", "Mo", "N", "N", "N", "N", "N", "N", "N", "N", "Mo", "Mo", "Mo", "Mo", "Mo", "Mo", "Mo", "Mo", "Mo", "Mo", "Mo", "Mo", "Mo", "Mo", "Mo", "Mo"], "cartesian_positions_angstrom": [[-1.057, 4.64, -16.351], [-2.157, 10.349, -16.282], [-6.007, 3.714, -16.234], [-4.924, -1.95, -16.25], [-3.968, 5.498, -16.201], [-2.91, -0.168, -16.153], [-7.843, -1.078, -16.166], [-8.933, 4.541, -16.136], [-3.23, 7.171, -15.102], [-8.804, -4.17, -15.056], [-2.192, 1.517, -15.033], [-2.702, 4.268, -15.059], [-6.523, -2.269, -15.025], [-7.107, 0.612, -14.952], [-1.606, -1.37, -15.002], [-9.883, 1.465, -14.939], [-3.884, -3.294, -14.931], [-5.01, 2.346, -14.914], [-6.123, -5.06, -14.875], [-9.467, -1.277, -14.904], [-5.644, 5.349, -14.895], [-4.556, -0.308, -14.843], [-7.634, 3.436, -14.822], [-8.29, -6.889, -14.794], [-1.704, 3.045, -13.881], [-8.764, 0.252, -13.856], [-4.832, 6.872, -13.891], [-5.485, -3.473, -13.868], [-3.81, 1.219, -13.819], [-2.788, 8.646, -13.822], [-6.578, 2.104, -13.703], [-4.339, 4.015, -13.101], [-3.199, -1.637, -13.044], [-7.818, -5.06, -12.977], [-7.117, 5.146, -12.936], [-9.364, 2.956, -12.958], [-6.232, -0.797, -12.94], [-1.596, 5.792, -12.49], [-0.968, 0.366, -12.185], [-3.688, 7.456, -11.982], [-8.577, 0.106, -11.643], [-1.914, 3.192, -11.631], [-3.68, 0.817, -11.586], [-6.567, 2.596, -11.569], [-4.344, 7.564, -9.442], [-0.069, 0.03, -9.517], [-6.511, 3.735, -9.264], [-6.545, -3.795, -9.586], [-4.418, -0.027, -9.232], [-8.659, 0.082, -9.095], [-2.155, 3.755, -9.101], [-8.539, -5.029, -8.409], [-2.23, 6.331, -8.406], [-6.56, -1.492, -8.396], [-8.807, 2.66, -8.385], [-2.14, -1.21, -8.42], [-4.348, 2.467, -8.343], [-6.635, 6.409, -8.457], [-8.692, -5.018, -5.757], [-2.173, 6.273, -5.757], [-6.519, -1.255, -5.757], [-8.692, 2.509, -5.757], [-2.173, -1.255, -5.757], [-4.346, 2.509, -5.757], [-6.519, 6.273, -5.757], [-6.519, -3.764, -4.877], [-8.692, 0.0, -4.877], [-4.346, 0.0, -4.877], [-6.519, 3.764, -4.877], [0.0, 0.0, -4.877], [-2.173, 3.764, -4.877], [-4.346, 7.528, -4.877], [-6.519, -3.764, -2.212], [-8.692, 0.0, -2.212], [-4.346, 0.0, -2.212], [-6.519, 3.764, -2.212], [0.0, 0.0, -2.212], [-2.173, 3.764, -2.212], [-4.346, 7.528, -2.212], [-8.692, -5.018, -1.332], [-2.173, 6.273, -1.332], [-6.519, -1.255, -1.332], [-8.692, 2.509, -1.332], [-2.173, -1.255, -1.332], [-4.346, 2.509, -1.332], [-6.519, 6.273, -1.332], [-8.692, -5.018, 1.332], [-2.173, 6.273, 1.332], [-6.519, -1.255, 1.332], [-8.692, 2.509, 1.332], [-2.173, -1.255, 1.332], [-4.346, 2.509, 1.332], [-6.519, 6.273, 1.332], [-6.519, -3.764, 2.212], [-8.692, 0.0, 2.212], [-4.346, 0.0, 2.212], [-6.519, 3.764, 2.212], [0.0, 0.0, 2.212], [-2.173, 3.764, 2.212], [-4.346, 7.528, 2.212], [-6.519, -3.764, 4.877], [-8.692, 0.0, 4.877], [-4.346, 0.0, 4.877], [-6.519, 3.764, 4.877], [0.0, 0.0, 4.877], [-2.173, 3.764, 4.877], [-4.346, 7.528, 4.877], [-8.692, -5.018, 5.757], [-2.173, 6.273, 5.757], [-6.519, -1.255, 5.757], [-8.692, 2.509, 5.757], [-2.173, -1.255, 5.757], [-4.346, 2.509, 5.757], [-6.519, 6.273, 5.757], [-8.618, -5.093, 8.482], [-2.181, 6.257, 8.497], [-6.505, -1.19, 8.481], [-8.726, 2.528, 8.434], [-2.236, -1.31, 8.474], [-4.329, 2.571, 8.409], [-6.583, 6.25, 8.411], [-2.097, 3.721, 9.174], [-6.544, 3.754, 9.205], [-4.328, 0.084, 9.235], [-8.716, 0.025, 9.237], [-6.521, -3.691, 9.279], [-4.416, 7.456, 9.242], [-10.927, 3.687, 9.311], [-8.262, -2.511, 11.829], [-6.309, 3.64, 11.882], [-4.098, 0.828, 11.91], [-2.491, 10.536, 11.951], [-1.881, 3.078, 11.903], [-5.527, -3.662, 11.907], [-8.661, 0.563, 11.941], [-4.614, 6.926, 11.947], [-5.5, 5.264, 13.675], [-9.323, -1.195, 13.664], [-8.864, -4.125, 13.73], [-6.619, -2.356, 13.733], [-5.06, 2.342, 13.756], [-3.891, -3.286, 13.772], [-2.375, 1.475, 13.754], [-9.976, 1.546, 13.81], [-8.194, -6.76, 13.823], [-6.127, -5.092, 13.853], [-2.803, 4.232, 13.889], [-1.734, -1.407, 13.96], [-7.693, 3.325, 13.926], [-4.513, -0.405, 13.951], [-3.344, 7.176, 14.003], [-7.251, 0.586, 14.019], [-8.341, -2.542, 14.942], [-4.584, 3.957, 14.964], [-1.262, 0.262, 14.985], [-2.23, 5.862, 15.002], [-7.196, 4.947, 14.995], [-9.489, 3.089, 15.021], [-3.478, -1.756, 15.052], [-6.222, -0.778, 15.066], [-6.451, 6.568, 16.038], [-3.268, 2.67, 16.051], [-7.06, -3.882, 16.05], [-0.53, 1.877, 16.09], [-5.404, 0.899, 16.13], [-1.574, 7.534, 16.125], [-8.171, 1.772, 16.154], [-4.337, 8.32, 16.183], [-3.888, 5.486, 16.312], [-1.201, 4.54, 16.263], [-2.839, -0.154, 16.328], [-6.142, 3.635, 16.316], [-8.803, 4.557, 16.365], [-2.364, 10.232, 16.338], [-7.782, -1.101, 16.4], [-5.043, -1.984, 16.378], [-5.929, -5.05, 17.369], [-7.039, 0.578, 17.42], [-2.16, 1.506, 17.376], [-3.173, 7.133, 17.408], [-4.914, 2.41, 17.467], [-3.848, -3.265, 17.483], [-9.817, 1.489, 17.51], [-8.698, -4.193, 17.491], [-9.06, 3.077, 18.626], [-7.975, -2.587, 18.609], [-3.089, -1.638, 18.602], [-4.165, 4.008, 18.593], [-1.113, 0.224, 18.689], [-2.184, 5.847, 18.691], [-6.008, -0.727, 18.708], [-7.106, 4.928, 18.692], [-3.696, 1.213, 18.739], [-4.782, 6.839, 18.71], [-8.601, 0.25, 18.761], [-7.497, -5.4, 18.732], [-6.562, 2.103, 18.809], [-5.482, -3.557, 18.794], [-2.762, 8.704, 18.796], [-1.673, 3.041, 18.79], [-5.834, 3.755, 19.862], [-4.732, -1.885, 19.87], [-10.715, 2.823, 19.884], [-9.628, -2.857, 19.882], [-2.736, -0.1, 19.988], [-3.809, 5.549, 19.987], [-7.631, -1.047, 20.013], [-8.707, 4.599, 20.021], [-6.828, 0.587, 21.09], [-7.933, 6.248, 21.056], [-2.987, 7.197, 21.023], [-1.934, 1.558, 21.042], [-9.714, 1.56, 21.249], [-8.65, -4.105, 21.255], [-5.884, 8.114, 21.157], [-4.825, 2.474, 21.207], [-3.654, 10.02, 21.179], [-2.582, 4.379, 21.223], [-6.373, -2.239, 21.165], [-7.472, 3.396, 21.202], [-4.329, -0.384, 21.313], [-5.434, 5.241, 21.286], [-9.213, -1.367, 21.323], [-10.313, 4.335, 21.333]]}, "structure_relaxed_in_r2scan": {"lattice_angstrom": [[-2.173, 11.292, 0.0], [-8.692, -7.528, 0.0], [-3.579, 2.22, 38.599]], "species": ["N", "N", "N", "N", "N", "N", "N", "N", "Mo", "Mo", "Mo", "Mo", "Mo", "Mo", "Mo", "Mo", "Mo", "Mo", "Mo", "Mo", "Mo", "Mo", "Mo", "Mo", "N", "N", "N", "N", "N", "N", "N", "Se", "Se", "Se", "Se", "Se", "Se", "Se", "Cd", "Cd", "Cd", "Cd", "Cd", "Cd", "Se", "Se", "Se", "Se", "Se", "Se", "Se", "Cd", "Cd", "Cd", "Cd", "Cd", "Cd", "Cd", "Se", "Se", "Se", "Se", "Se", "Se", "Se", "Cd", "Cd", "Cd", "Cd", "Cd", "Cd", "Cd", "Se", "Se", "Se", "Se", "Se", "Se", "Se", "Cd", "Cd", "Cd", "Cd", "Cd", "Cd", "Cd", "Se", "Se", "Se", "Se", "Se", "Se", "Se", "Cd", "Cd", "Cd", "Cd", "Cd", "Cd", "Cd", "Se", "Se", "Se", "Se", "Se", "Se", "Se", "Cd", "Cd", "Cd", "Cd", "Cd", "Cd", "Cd", "Se", "Se", "Se", "Se", "Se", "Se", "Se", "Cd", "Cd", "Cd", "Cd", "Cd", "Cd", "Cd", "Se", "Se", "Se", "Se", "Se", "Se", "Se", "Se", "Mo", "Mo", "Mo", "Mo", "Mo", "Mo", "Mo", "Mo", "Mo", "Mo", "Mo", "Mo", "Mo", "Mo", "Mo", "Mo", "N", "N", "N", "N", "N", "N", "N", "N", "Mo", "Mo", "Mo", "Mo", "Mo", "Mo", "Mo", "Mo", "Mo", "Mo", "Mo", "Mo", "Mo", "Mo", "Mo", "Mo", "N", "N", "N", "N", "N", "N", "N", "N", "Mo", "Mo", "Mo", "Mo", "Mo", "Mo", "Mo", "Mo", "Mo", "Mo", "Mo", "Mo", "Mo", "Mo", "Mo", "Mo", "N", "N", "N", "N", "N", "N", "N", "N", "Mo", "Mo", "Mo", "Mo", "Mo", "Mo", "Mo", "Mo", "Mo", "Mo", "Mo", "Mo", "Mo", "Mo", "Mo", "Mo"], "cartesian_positions_angstrom": [[-1.198, 4.673, -16.25], [-2.3, 10.42, -16.184], [-6.203, 3.739, -16.183], [-5.103, -1.943, -16.215], [-3.891, 5.618, -16.322], [-2.819, -0.038, -16.292], [-7.659, -0.96, -16.299], [-8.76, 4.666, -16.248], [-3.188, 7.257, -15.17], [-8.691, -4.086, -15.113], [-2.19, 1.628, -15.139], [-2.836, 4.284, -15.002], [-6.619, -2.337, -14.89], [-7.093, 0.68, -15.02], [-1.757, -1.376, -14.991], [-9.79, 1.554, -14.992], [-3.747, -3.203, -15.054], [-4.87, 2.445, -15.013], [-6.122, -5.079, -14.92], [-9.266, -1.198, -15.019], [-5.476, 5.293, -14.902], [-4.402, -0.363, -14.872], [-7.778, 3.482, -14.739], [-8.202, -6.852, -14.879], [-1.665, 3.095, -13.978], [-8.715, 0.309, -13.88], [-4.789, 6.894, -13.959], [-5.39, -3.422, -13.996], [-3.755, 1.228, -13.911], [-2.742, 8.697, -13.931], [-6.533, 2.166, -13.857], [-4.339, 4.007, -12.982], [-3.151, -1.602, -12.882], [-7.797, -5.049, -13.001], [-7.089, 5.169, -12.971], [-9.39, 2.944, -12.846], [-6.195, -0.682, -13.003], [-1.674, 5.822, -12.571], [-1.05, 0.351, -12.277], [-3.806, 7.353, -11.976], [-8.644, 0.174, -11.665], [-1.789, 3.209, -11.664], [-3.777, 0.975, -11.614], [-6.544, 2.478, -11.635], [-4.353, 7.548, -9.405], [-0.07, 0.032, -9.513], [-6.538, 3.733, -9.286], [-6.539, -3.794, -9.553], [-4.403, -0.02, -9.219], [-8.675, 0.047, -9.095], [-2.145, 3.744, -9.098], [-8.55, -5.045, -8.429], [-2.229, 6.299, -8.428], [-6.535, -1.462, -8.427], [-8.804, 2.636, -8.422], [-2.137, -1.196, -8.444], [-4.379, 2.487, -8.374], [-6.628, 6.35, -8.491], [-8.692, -5.018, -5.757], [-2.173, 6.273, -5.757], [-6.519, -1.255, -5.757], [-8.692, 2.509, -5.757], [-2.173, -1.255, -5.757], [-4.346, 2.509, -5.757], [-6.519, 6.273, -5.757], [-6.519, -3.764, -4.877], [-8.692, 0.0, -4.877], [-4.346, 0.0, -4.877], [-6.519, 3.764, -4.877], [0.0, 0.0, -4.877], [-2.173, 3.764, -4.877], [-4.346, 7.528, -4.877], [-6.519, -3.764, -2.212], [-8.692, 0.0, -2.212], [-4.346, 0.0, -2.212], [-6.519, 3.764, -2.212], [0.0, 0.0, -2.212], [-2.173, 3.764, -2.212], [-4.346, 7.528, -2.212], [-8.692, -5.018, -1.332], [-2.173, 6.273, -1.332], [-6.519, -1.255, -1.332], [-8.692, 2.509, -1.332], [-2.173, -1.255, -1.332], [-4.346, 2.509, -1.332], [-6.519, 6.273, -1.332], [-8.692, -5.018, 1.332], [-2.173, 6.273, 1.332], [-6.519, -1.255, 1.332], [-8.692, 2.509, 1.332], [-2.173, -1.255, 1.332], [-4.346, 2.509, 1.332], [-6.519, 6.273, 1.332], [-6.519, -3.764, 2.212], [-8.692, 0.0, 2.212], [-4.346, 0.0, 2.212], [-6.519, 3.764, 2.212], [0.0, 0.0, 2.212], [-2.173, 3.764, 2.212], [-4.346, 7.528, 2.212], [-6.519, -3.764, 4.877], [-8.692, 0.0, 4.877], [-4.346, 0.0, 4.877], [-6.519, 3.764, 4.877], [0.0, 0.0, 4.877], [-2.173, 3.764, 4.877], [-4.346, 7.528, 4.877], [-8.692, -5.018, 5.757], [-2.173, 6.273, 5.757], [-6.519, -1.255, 5.757], [-8.692, 2.509, 5.757], [-2.173, -1.255, 5.757], [-4.346, 2.509, 5.757], [-6.519, 6.273, 5.757], [-8.616, -5.081, 8.458], [-2.162, 6.258, 8.474], [-6.492, -1.209, 8.458], [-8.684, 2.506, 8.418], [-2.211, -1.289, 8.445], [-4.29, 2.554, 8.392], [-6.553, 6.268, 8.394], [-2.085, 3.739, 9.263], [-6.493, 3.762, 9.184], [-4.323, 0.061, 9.289], [-8.688, -0.001, 9.293], [-6.517, -3.717, 9.318], [-4.381, 7.488, 9.262], [-10.869, 3.697, 9.308], [-8.384, -2.501, 11.83], [-6.395, 3.712, 11.878], [-4.245, 0.838, 11.907], [-2.587, 10.489, 11.889], [-1.979, 3.059, 11.9], [-5.625, -3.668, 11.905], [-8.729, 0.59, 11.954], [-4.673, 6.963, 11.917], [-5.494, 5.283, 13.675], [-9.41, -1.186, 13.687], [-8.931, -4.165, 13.725], [-6.699, -2.3, 13.706], [-5.199, 2.327, 13.779], [-3.966, -3.295, 13.765], [-2.48, 1.471, 13.762], [-10.082, 1.554, 13.798], [-8.318, -6.862, 13.826], [-6.282, -5.097, 13.864], [-2.878, 4.267, 13.882], [-1.84, -1.384, 13.91], [-7.825, 3.314, 13.894], [-4.598, -0.415, 13.942], [-3.445, 7.168, 14.018], [-7.329, 0.554, 14.029], [-8.406, -2.583, 14.941], [-4.643, 3.928, 14.988], [-1.354, 0.245, 14.994], [-2.296, 5.863, 15.008], [-7.238, 4.939, 14.912], [-9.56, 3.064, 15.076], [-3.533, -1.74, 15.064], [-6.296, -0.78, 15.097], [-6.626, 6.514, 16.114], [-3.308, 2.705, 16.017], [-7.109, -3.856, 16.037], [-0.64, 1.828, 16.208], [-5.511, 0.874, 16.206], [-1.755, 7.476, 16.289], [-8.201, 1.818, 16.132], [-4.399, 8.377, 16.18], [-3.972, 5.552, 16.269], [-1.307, 4.591, 16.311], [-2.967, -0.09, 16.331], [-6.245, 3.66, 16.318], [-8.876, 4.639, 16.306], [-2.466, 10.262, 16.379], [-7.904, -1.06, 16.37], [-5.128, -1.972, 16.394], [-6.115, -5.043, 17.477], [-7.201, 0.569, 17.473], [-2.332, 1.527, 17.466], [-3.426, 7.118, 17.525], [-4.923, 2.465, 17.394], [-3.873, -3.237, 17.433], [-9.828, 1.541, 17.431], [-8.7, -4.138, 17.415], [-9.307, 3.11, 18.69], [-8.252, -2.57, 18.7], [-3.311, -1.605, 18.653], [-4.431, 4.006, 18.693], [-1.057, 0.275, 18.596], [-2.114, 5.918, 18.618], [-5.921, -0.673, 18.584], [-6.999, 4.98, 18.568], [-3.946, 1.202, 18.785], [-5.057, 6.838, 18.819], [-8.837, 0.254, 18.793], [-7.745, -5.396, 18.795], [-6.548, 2.161, 18.729], [-5.492, -3.52, 18.771], [-2.759, 8.742, 18.736], [-1.646, 3.087, 18.728], [-6.091, 3.729, 19.978], [-4.927, -1.883, 19.97], [-10.943, 2.799, 19.981], [-9.887, -2.884, 20.007], [-2.687, -0.035, 19.909], [-3.768, 5.587, 19.906], [-7.561, -0.975, 19.864], [-8.624, 4.665, 19.876], [-6.981, 0.579, 21.18], [-8.099, 6.231, 21.172], [-3.146, 7.217, 21.1], [-2.086, 1.571, 21.112], [-9.614, 1.554, 21.066], [-8.524, -4.082, 21.055], [-5.808, 8.152, 21.077], [-4.746, 2.511, 21.082], [-3.857, 10.031, 21.315], [-2.81, 4.373, 21.338], [-6.552, -2.216, 21.255], [-7.689, 3.426, 21.32], [-4.303, -0.342, 21.253], [-5.432, 5.278, 21.211], [-9.185, -1.293, 21.188], [-10.261, 4.404, 21.218]]}}], "notes_on_the_results": {"notes": ["in cells 1 and 2 the two interfaces together are rich in the semiconductor's anions, as the search could choose among a face's endings and add atoms; a real contact with fewer to draw on could have another barrier", "at electron barriers under 0.16 eV the Fermi level is inside r²SCAN's own conduction band, whose electrons may hold the barrier up", "the search could add or remove atoms at the chemical potentials given, as if from a reservoir, and the interface energy includes what that gained; had the two crystals been their only source, with pure elements left over, the same cells would give 1.68 J/m², or less if those elements reacted in turn", "the learned potential has this contact's own cell up to 4% from r²SCAN's, so its choice of cells, and the strain energy that the interface energy rests on, are less sure", "the calculated gap is 0.2 to 0.4 eV narrower than the measured one"]}, "run_times": ["structure search with the learned potential PET-MAD, 3 runs (142 to 237 atoms): 699 to 1,171 s each on 16 vCPUs (AMD EPYC, Intel Xeon).", "r²SCAN relaxation in our DFT code (142 atoms): 465 s on 16 vCPUs (AMD EPYC).", "r²SCAN single point in our DFT code (142 atoms): 976 s on 16 vCPUs (AMD EPYC).", "r²SCAN relaxation in our DFT code (224 atoms): 741 s on 60 vCPUs (Intel Xeon).", "r²SCAN single point in our DFT code (224 atoms): 467 s on 60 vCPUs (AMD EPYC)."]}